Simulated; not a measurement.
{"formula": "Mg3Ag4Zn2In2", "space_group": "P-3m1", "property": "electric field gradients and quadrupole couplings", "method": {"name": "r²SCAN", "program": "dft", "known_error": "In our tests on 74 crystals, 83 quadrupole couplings of various elements lay typically 10% from the measured ones, and within 25% four times in five, though small ones can be far off."}, "notes": ["The gradients are for atoms at rest. Vzz is the tensor's principal value of largest size. A coupling is the size of eQVzz/h, for the isotope's tabulated quadrupole moment Q (Stone, IAEA, INDC(NDS)-0833, 2021). A site's number counts its element's sites in the structure's order.", "Spin–orbit coupling is left out, which can move the gradients at and beside In. In our tests it moved some heavy elements' by next to nothing, and Bi's in Bi₂Se₃ by over half."], "values": {"sites": {"Mg1": {"Vzz_1e21_V_per_m2": 0.37, "asymmetry": 0.0, "isotope": "25Mg", "quadrupole_coupling_size_MHz": 1.78, "highest_NQR_line_MHz": 0.535}, "Mg2": {"Vzz_1e21_V_per_m2": 1.25, "asymmetry": 0.0, "isotope": "25Mg", "quadrupole_coupling_size_MHz": 6.03, "highest_NQR_line_MHz": 1.81}, "Ag1": {"Vzz_1e21_V_per_m2": 1.65, "asymmetry": 0.0}, "Ag2": {"Vzz_1e21_V_per_m2": -2.2, "asymmetry": 0.0}, "Zn": {"Vzz_1e21_V_per_m2": -1.46, "asymmetry": 0.0, "isotope": "67Zn", "quadrupole_coupling_size_MHz": 4.32, "highest_NQR_line_MHz": 1.3}, "In": {"Vzz_1e21_V_per_m2": -2.5, "asymmetry": 0.0, "Vzz_axis": "along c (towards a neighbouring Ag)", "isotope": "115In", "quadrupole_coupling_size_MHz": 46.7, "highest_NQR_line_MHz": 7.79}}}, "structure": {"cell": {"a": 4.619, "c": 11.151}, "sites": [["Mg", "1a", 0, 0, 0], ["Mg", "2c", 0, 0, 0.2656], ["Ag", "2d", "1/3", "2/3", 0.1541], ["Ag", "2d", "1/3", "2/3", 0.6764], ["Zn", "2d", "1/3", "2/3", 0.9119], ["In", "2d", "1/3", "2/3", 0.4245]], "relaxed_in": "r²SCAN", "starting_structure": "a calculated one from the Alexandria database"}, "ground_state": {"method": "r²SCAN", "program": "dft", "energy_above_hull_meV_per_atom": 57, "magnetic_order": "none"}, "notes_on_the_results": {"notes": ["By Löwdin's projections, In's p orbital along the axis of Vzz holds 0.97 electrons, and the two across it 0.87 each on average. These counts move charge from anions to cations, so they compare only between sites with like neighbours, and to about 0.03 electron. In our tests an imbalance of under 0.2 electron followed the gradient poorly.", "At Mg1, Mg2, Ag1, Ag2 and Zn, a coarser mesh of k-points may change the gradient by up to a quarter, or by 0.04 × 10²¹ V/m² where it is small."]}, "run_times": {"this_property": ["r²SCAN single point with electric field gradients (11 atoms, 1,125 k-points): 11 s on 16 vCPUs (AMD EPYC).", "r²SCAN single point with electric field gradients (11 atoms, 540 k-points): 18 s on 4 vCPUs (AMD EPYC).", "r²SCAN single point (11 atoms, 540 k-points): 28 s on 4 vCPUs (AMD EPYC).", "Together these used 6.0 vCPU-minutes."]}}